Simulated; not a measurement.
{"formula": "Li2NbF6", "space_group": "P-31m", "property": "band gap", "method": {"name": "HSE06, without phonons or spin–orbit coupling", "program": "dft", "known_error": "In our one test on a magnet of a 4d or 5d metal HSE06's gap was about 2 eV wider than the measured one, and in 44 magnetic insulators of 3d metals it missed by 0.7 eV on average."}, "notes": ["Whether the gap is direct is judged in the zone of the magnetic cell, which is 4 times as large as the crystal's primitive cell and folds its bands.", "An atomic sphere holds only a third to three quarters of a 4d or 5d ion's spin.", "The remaining notes are on the crystal's structure and ground state.", "r²SCAN can choose the wrong magnetic order, or give one to a crystal that really has none."], "caution": "The crystal's structure or ground state is in some doubt; see the notes after the results.", "values": {"band_gap_eV": 2.3, "gap_type": "indirect", "least_direct_gap_eV": 2.34, "sizes_of_the_largest_moments_within_atomic_spheres_μB": {"Nb": 0.51}}, "structure": {"cell": {"a": 4.914, "c": 4.628}, "sites": [["Li", "2c", "1/3", "2/3", 0], ["Nb", "1b", 0, 0, 0.5], ["F", "6k", 0.3251, 0, 0.2429]], "relaxed_in": "r²SCAN", "starting_structure": "a measured one from the Crystallography Open Database"}, "ground_state": {"method": "r²SCAN", "program": "dft", "energy_above_hull_meV_per_atom": 2, "band_gap_eV": 0.74, "magnetic_order": "antiferromagnetic", "kind_of_order_is_decided_in_this_method": false}, "notes_on_the_results": {"notes": ["The remaining notes are on the crystal's structure and ground state.", "The magnetic order is undecided, since the lowest states are too close to rank with confidence.", "In its magnetic order, a distortion strains the crystal by up to 1.5% and shifts atoms by up to 0.02 Å, which is averaged out in the structure that is given."]}, "run_times": {"this_property": ["HSE06 single point with band energies (36 atoms, 18 k-points, bands at 6 k-points, spin-polarised): 70 s on 16 vCPUs (AMD EPYC)."]}}